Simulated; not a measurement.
{"formula": "ZrNiSn", "space_group": "F-43m", "property": "Seebeck coefficient against doping and temperature", "of": {"carriers": "holes"}, "method": {"name": "Boltzmann equation at a constant relaxation time, on HSE06's bands with spin–orbit coupling, as our own script fitted them to its levels and r²SCAN's", "program": "The DFT code and BoltzTraP2 26.3.1", "known_error": "In our tests on 16 doped crystals with gaps under 1 eV in r²SCAN, it missed 66 measured coefficients by 20 μV/K in the median, and nine in ten by under 70."}, "notes": ["BoltzTraP2 interpolated the bands from 165 k-points that symmetry leaves distinct, and misses further points near the edges by about 3 meV.", "The undoped values hang on the gap, and the coefficient above all on the assumption that electrons and holes have the same relaxation time. At 300 K they hold only for a perfect crystal, since a real one's defects can outnumber so few carriers. At 300 K the coefficient can be tens of μV/K off, since the sums count no state over 18 kT from the Fermi level.", "Each mass is that of one parabolic band with as many holes and the same conductivity or Seebeck coefficient. Those are of the holes alone, and count the undoped crystal's own among them.", "While one sign of carrier conducts, the coefficient depends on how the relaxation time changes with energy, and not on its length. The second set of values has scattering in proportion to the density of states, which in doped crystals missed measurements by more, nearly always falling short, and sometimes had the wrong sign.", "Doping only moves the Fermi level in the static crystal's bands, which is crude at 10²¹ per cm³. Phonon drag and polarons are left out, and whether the crystal can be so doped or so heated isn't calculated.", "The remaining notes are on the crystal's structure and ground state.", "In an intermetallic compound, boride, carbide or silicide of a transition metal, the gap in r²SCAN can be too wide as well as too narrow."], "caution": "Some of these results are doubtful; see the notes after them.", "structure": {"cell": {"a": 6.114}, "sites": [["Zr", "4a", 0, 0, 0], ["Ni", "4c", 0.25, 0.25, 0.25], ["Sn", "4b", 0.5, 0.5, 0.5]], "relaxed_in": "r²SCAN", "starting_structure": "a calculated one from the Materials Project"}, "values": {"net_doping_per_cm3": [1e+18, 1e+19, 1e+20, 1e+21], "seebeck_coefficient_microvolt_per_K": {"300 K": [608, 410, 214, 59], "600 K": [264, 476, 288, 109], "900 K": [-102, 156, 325, 149]}, "seebeck_coefficient_with_scattering_by_density_of_states_microvolt_per_K": {"300 K": [572, 375, 185, 39], "600 K": [-2, 429, 252, 76], "900 K": [-243, -41, 274, 105]}, "conductivity_over_relaxation_time_1e18_per_ohm_m_s": {"300 K": [0.032, 0.32, 3.3, 33], "600 K": [0.058, 0.33, 3.3, 32], "900 K": [0.62, 0.64, 3.2, 30]}, "undoped_seebeck_coefficient_microvolt_per_K": {"300 K": -359, "600 K": -182, "900 K": -130}, "undoped_seebeck_coefficient_with_scattering_by_density_of_states_microvolt_per_K": {"300 K": -720, "600 K": -370, "900 K": -259}, "undoped_conductivity_over_relaxation_time_1e18_per_ohm_m_s": {"300 K": 7.3e-05, "600 K": 0.055, "900 K": 0.63}, "undoped_carriers_of_each_sign_per_cm3": {"300 K": 740000000000000.0, "600 K": 5.8e+17, "900 K": 6.9e+18}, "fermi_level_below_the_valence_band_top_eV": {"300 K": [-0.12, -0.06, 0.01, 0.16], "600 K": [-0.27, -0.17, -0.04, 0.15], "900 K": [-0.32, -0.27, -0.11, 0.12]}, "conductivity_mass_in_electron_masses": {"300 K": [0.88, 0.88, 0.86, 0.86], "600 K": [0.86, 0.86, 0.86, 0.89], "900 K": [0.89, 0.89, 0.89, 0.93]}, "seebeck_mass_in_electron_masses": {"300 K": [2.4, 2.4, 2.3, 2.0], "600 K": [2.2, 2.2, 2.1, 2.0], "900 K": [2.1, 2.1, 2.1, 2.0]}, "highest_power_factor_over_relaxation_time_1e10_W_per_m_K2_s": {"300 K": 17, "600 K": 40, "900 K": 67}, "doping_at_that_power_factor_per_cm3": {"300 K": 2e+20, "600 K": 6e+20, "900 K": 1e+21}, "seebeck_coefficient_at_that_power_factor_microvolt_per_K": {"300 K": 150, "600 K": 149, "900 K": 149}, "gap_of_these_bands_eV": 0.58}, "ground_state": {"method": "r²SCAN", "program": "dft", "energy_above_hull_meV_per_atom": 0, "magnetic_order": "none"}, "notes_on_the_results": {"notes": ["The bands are r²SCAN's, corrected by a fit to HSE06's own levels at 58 k-points. Near the edges the fit misses a point that is left out of it by about 2 meV, on average.", "The bands have a gap of 0.58 eV, against a gap of 0.61 eV in r²SCAN with spin–orbit coupling.", "Within 0.3 eV of their top, the valence bands have maxima at Γ (one valley, shared by 2 bands) and at Γ (one valley, 0.02 eV lower).", "The undoped crystal's own electrons and holes change the coefficient by 10 μV/K or more up to 10¹⁸ per cm³ at 600 K and up to 10¹⁹ at 900 K, and the second set's often at heavier doping and lower temperature too. Those values, of which some even have their sign reversed, hang on the gap, and on giving electrons and holes the same relaxation time.", "The highest power factor is sought among the dopings of 10¹⁷ to 10²¹ per cm³ that give the coefficient the carriers' own sign, and leave the Fermi level within 0.5 eV of the gap. At 900 K it is still rising at one of those limits.", "The remaining notes are on the crystal's structure and ground state.", "Learned potentials relaxed some other structures of this formula and put them higher, and DFT didn't calculate them, so one may still be lower."]}, "run_times": {"this_property": ["r²SCAN+SOC single point with band energies, 5 runs (3 atoms, 7×7×7 k-mesh): from 5 s (bands at 7 k-points) to 23 s (bands at 10 k-points) on 4 vCPUs, summing to 63 s.", "Gaussian-process model of a hybrid's correction to the bands, 3 runs: 2 to 3 s each on 4 vCPUs (Intel Xeon), summing to 7 s.", "HSE06+SOC single point with band energies, 2 runs (3 atoms, 5×5×5 k-mesh, light settings): 32 s (bands at 28 k-points) and 41 s (bands at 20 k-points) on 16 vCPUs (AMD EPYC).", "BoltzTraP2, band interpolation and Boltzmann transport (3 atoms, 8 bands, 165 irreducible k-points): 20 s on 4 vCPUs (Intel Xeon).", "BoltzTraP2, band interpolation and search for valleys (3 atoms, 8 bands, 165 irreducible k-points): 11 s on 4 vCPUs (Intel Xeon).", "Together these used 26 vCPU-minutes."]}}